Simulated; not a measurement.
{"series": "The residual resistivity of metals with Si on sites of the host, about 6 for each 100 of all the crystal's sites", "what_changes": "the host", "about": "These values are gathered from the members' own records, and the series may have further members that aren't given here. A pair of members is compared in the methods that have both. The methods disagree on it if two put it in opposite orders, each by more than any stated margin, and it's otherwise too close to tell if one is within that margin. Signs are counted likewise. A percentage is null where the mean size is within the margin. Agreement between methods doesn't show that they're right.", "quantities": [{"quantity": "the residual resistivity, in µΩ·cm", "methods_and_checks": ["The Kubo–Greenwood formula on plane-wave DFT in VASP, with our own extrapolation from an added scattering rate η to none, in three random supercells of about 200 sites, with their atoms at rest after relaxations by a learned potential and then PBEsol. The cells' scatter leaves a value unsure by several per cent or more, in all the methods alike, so close members' order is unsure. We didn't calculate whether a crystal would hold so much disorder. We compared about 680 of our results with about 3 defects for each 100 sites, in PBEsol, with the dilute limit by another method and program, which they needn't match exactly. In hosts with ample carriers, about 530 defects with no spin gave a median of 0.99 times that limit, with four fifths between 0.78 and 1.22 times, and all between 0.3 and 2.5. Another 70 weak scatterers, whose limit is under 5 µΩ·cm, gave 0.8 to 2.3 times, and 34 that were run with spin 0.2 to 1.9. In semimetals and other hosts with few carriers, 46 gave 0.1 to 3.3 times. That leaves out the cases that we call unresolved and ten whose guests lay in another place, and no larger amount was compared. The functionals share these errors, so their spread is no bound on them. This method narrowly passed its lab check on crystals. r²SCAN (or PBEsol, for three with moments) was off by a factor of 1.32 on average, where our limit for passing is 1.35, against the measured residual resistivities of 21 crystals with 2 to 26% of vacancies or solutes. It gave 0.6 to 1.3 times the measured value, but 3.5 times for one nitride whose perfect crystal is unstable. It put in the right order all ten pairs that differ only in amount, and whose measured values differ by over 20%. None had interstitials or exchanged atoms, and none was of NiAl, TiN, Ru, Mo, Rh or Ir."], "members": [{"member": "Cu (fcc), with 5.8 for each 100 of all its sites", "r²SCAN": 15.5, "PBEsol": 14.6, "LDA": 14.5}, {"member": "Al (fcc), with 5.8 for each 100 of all its sites", "r²SCAN": 3.2, "PBEsol": 2.8, "LDA": 2.7}, {"member": "Co (hcp), with 6.2 for each 100 of all its sites", "note": "In LDA a higher range of η moves the value by over 20%. Its moments began parallel, and its electrons' spins never flip. Unaligned moments or spin–orbit coupling could raise the value. r²SCAN tends to overestimate metals' moments.", "PBEsol": 23.7, "r²SCAN": 30.0, "LDA": 23.2}, {"member": "Ir (fcc), with 5.8 for each 100 of all its sites", "r²SCAN": 25.6, "PBEsol": 25.4, "LDA": 25.1}, {"member": "Mo (bcc), with 6.0 for each 100 of all its sites", "r²SCAN": 42.7, "PBEsol": 41.3, "LDA": 41.0}, {"member": "Rh (fcc), with 5.8 for each 100 of all its sites", "r²SCAN": 21.1, "PBEsol": 21.2, "LDA": 21.1}, {"member": "Ru (hcp), with 6.2 for each 100 of all its sites", "r²SCAN": 48.1, "PBEsol": 48.2, "LDA": 47.5}, {"member": "Ta (bcc), with 6.0 for each 100 of all its sites", "r²SCAN": 32.2, "PBEsol": 31.4, "LDA": 30.8}, {"member": "Ti (hcp), with 6.2 for each 100 of all its sites", "r²SCAN": 115.0, "PBEsol": 112.0, "LDA": 112.0}, {"member": "W (bcc), with 6.0 for each 100 of all its sites", "note": "Spin–orbit coupling, which these values lack, raised the resistivity of a lone defect of their sort by 50% in our other runs.", "r²SCAN": 69.9, "PBEsol": 60.5, "LDA": 55.4}], "agreement": {"margin": 2.0, "all methods": {"on_each_member's_sign": {"agree": 10, "disagree": 0}, "on_each_pair's_order": {"agree": 44, "disagree": 0, "too_close_to_tell": 1}}, "PBEsol against r²SCAN": {"on_each_member's_sign": {"agree": 10, "disagree": 0}, "on_each_pair's_order": {"agree": 44, "disagree": 0, "too_close_to_tell": 1}, "mean_difference": -2.22, "mean_absolute_difference_as_percent_of_the_mean_size": 5.6, "mean_absolute_difference_in_changes_between_members_as_percent_of_their_mean_size": 9.4}, "LDA against r²SCAN": {"on_each_member's_sign": {"agree": 10, "disagree": 0}, "on_each_pair's_order": {"agree": 44, "disagree": 0, "too_close_to_tell": 1}, "mean_difference": -3.0, "mean_absolute_difference_as_percent_of_the_mean_size": 7.4, "mean_absolute_difference_in_changes_between_members_as_percent_of_their_mean_size": 12.1}}}]}